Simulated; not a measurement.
{"formula": "Zn4Ga9Al11", "space_group": "Cmmm", "property": "electric field gradients and quadrupole couplings", "method": {"name": "r²SCAN", "program": "dft", "known_error": "In our tests on 74 crystals, 83 quadrupole couplings of various elements lay typically 10% from the measured ones, and within 25% four times in five, though small ones can be far off."}, "notes": ["The gradients are for atoms at rest. Vzz is the tensor's principal value of largest size. A coupling is the size of eQVzz/h, for the isotope's tabulated quadrupole moment Q (Stone, IAEA, INDC(NDS)-0833, 2021). A site's number counts its element's sites in the structure's order."], "caution": "Some of these results are doubtful; see the notes after them.", "values": {"sites": {"Zn": {"Vzz_1e21_V_per_m2": -1.73, "asymmetry": 0.52, "isotope": "67Zn", "quadrupole_coupling_size_MHz": 5.11, "highest_NQR_line_MHz": 1.46}, "Ga1": {"Vzz_1e21_V_per_m2": 5.17, "asymmetry": 0.09, "isotope": "69Ga", "quadrupole_coupling_size_MHz": 21.4, "highest_NQR_line_MHz": 10.7}, "Ga2": {"Vzz_1e21_V_per_m2": 2.93, "asymmetry": 0.63, "isotope": "69Ga", "quadrupole_coupling_size_MHz": 12.1, "highest_NQR_line_MHz": 6.44}, "Ga3": {"Vzz_1e21_V_per_m2": 2.96, "asymmetry": 0.38, "isotope": "69Ga", "quadrupole_coupling_size_MHz": 12.2, "highest_NQR_line_MHz": 6.26}, "Al1": {"Vzz_1e21_V_per_m2": -2.17, "asymmetry": 0.34, "Vzz_axis": "along a (towards a neighbouring Al)", "isotope": "27Al", "quadrupole_coupling_size_MHz": 7.7, "highest_NQR_line_MHz": 2.26}, "Al2": {"Vzz_1e21_V_per_m2": -0.32, "asymmetry": 0.64, "Vzz_axis": "along a (towards a neighbouring Al)", "isotope": "27Al", "quadrupole_coupling_size_MHz": 1.12, "highest_NQR_line_MHz": 0.314}, "Al3": {"Vzz_1e21_V_per_m2": 0.95, "asymmetry": 0.91, "Vzz_axis": "along a", "isotope": "27Al", "quadrupole_coupling_size_MHz": 3.35, "highest_NQR_line_MHz": 0.899}, "Al4": {"Vzz_1e21_V_per_m2": 0.26, "asymmetry": 0.02, "Vzz_axis": "along b (towards a neighbouring Al)", "isotope": "27Al", "quadrupole_coupling_size_MHz": 0.934, "highest_NQR_line_MHz": 0.28}, "Al5": {"Vzz_1e21_V_per_m2": -1.35, "asymmetry": 0.4, "Vzz_axis": "towards a neighbouring Al", "isotope": "27Al", "quadrupole_coupling_size_MHz": 4.79, "highest_NQR_line_MHz": 1.4}}}, "structure": {"cell": {"a": 12.621, "b": 16.572, "c": 3.825}, "sites": [["Zn", "8p", 0.1731, 0.0786, 0], ["Ga", "2a", 0, 0, 0], ["Ga", "8p", 0.1071, 0.4028, 0], ["Ga", "8p", 0.1184, 0.2277, 0], ["Al", "2c", 0.5, 0, 0.5], ["Al", "4h", 0.2857, 0, 0.5], ["Al", "4j", 0, 0.1277, 0.5], ["Al", "4j", 0, 0.3062, 0.5], ["Al", "8q", 0.2328, 0.3291, 0.5]], "relaxed_in": "r²SCAN", "starting_structure": "a calculated one from the Alexandria database"}, "ground_state": {"method": "r²SCAN", "program": "dft", "energy_above_hull_meV_per_atom": 112, "magnetic_order": "none"}, "notes_on_the_results": {"notes": ["At Al2, a coarser mesh of k-points changes the gradient by 7%.", "At Al4, a coarser mesh of k-points changes the gradient by 5%.", "By Löwdin's projections, Al1's p orbital along the axis of Vzz holds 0.69 electrons, and the two across it 0.59 each on average; Al3's p orbital along the axis of Vzz holds 0.66 electrons, and the two across it 0.64 each on average; Al5's p orbital along the axis of Vzz holds 0.73 electrons, and the two across it 0.68 each on average. These counts move charge from anions to cations, so they compare only between sites with like neighbours, and to about 0.03 electron. In our tests an imbalance of under 0.2 electron followed the gradient poorly.", "At Zn, Ga1, Ga2 and Ga3, a coarser mesh of k-points may change the gradient by up to a quarter, or by 0.04 × 10²¹ V/m² where it is small.", "Where the asymmetry is near 1, Vzz's sign and axis say little."]}, "run_times": {"this_property": ["r²SCAN single point with electric field gradients, 2 runs (24 atoms): 22 s (210 k-points) and 51 s (450 k-points) on 16 vCPUs (Intel Xeon).", "r²SCAN single point (24 atoms, 210 k-points): 36 s on 16 vCPUs (Intel Xeon).", "Together these used 29 vCPU-minutes."]}}